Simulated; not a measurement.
{"formula": "B2O3", "space_group": "Cmc2_1", "property": "doping limits", "method": {"name": "r²SCAN supercells of the charged native defects, at one k-point, corrected for their size, and set against HSE06's band edges", "program": "VASP 6.6.1, with our DFT code for the band edges and the permittivity, and pydefect 0.10.1 for the correction", "known_error": "Where two crystals' limits differed by 0.75 eV or more, the one with the lower value had reached the higher measured carrier density in 26 of 26 p-type pairs, mostly against three oxides, and 36 of 47 n-type ones, and in wide gaps the limits can be too hopeful by 0.7 eV or more."}, "notes": ["The limits are from vacancies of B and O; interstitial B and O; the antisites O on B and B on O. Net charges are in brackets, with any spin. With its electrons paired, each is taken at its usual charges, or, if it has none, at growing charges of both signs, up to one that is too great for it, and beyond 4 only as far as its ions' full charges lead. Unpaired electrons are tried where one of those states has a level for them. A listed state needn't be the defect's stable one anywhere in the gap, and at a high charge may include carriers that the host traps beside it. The supercell has 120 atoms, and its images lie 10.0 Å apart. There, at one mean-value k-point, away from Γ, VASP relaxed 59 defect structures with PBEsol, and then, with r²SCAN, each defect's best at each charge that it held. A relaxation stops, often at its first step in the second functional, once it is predicted to gain under 4 meV more in the first or 8 meV in the second, and that gain is counted. One that runs out of steps may have up to 50 meV left. The size correction (after Kumagai and Oba) uses a static permittivity of 6.1 to 6.3 by axis.", "A limit is the Fermi level at which the first of these native defects costs nothing, and says nothing of whether a dopant dissolves or is shallow.", "The remaining notes are on the crystal's structure and ground state.", "The measured crystal that matches it was made under high pressure, and may be only metastable at normal pressure.", "A real form can lie above another if it is made at high pressure or temperature. DFT can also misrank two forms, as r²SCAN puts rutile above anatase, and hcp Co above bcc.", "The gap in r²SCAN is typically 20 to 30% too narrow, by our tests."], "caution": "Some of these results are doubtful; see the notes after them.", "structure": {"cell": {"a": 7.809, "b": 4.617, "c": 4.132}, "sites": [["B", "8b", 0.1651, 0.1591, 0], ["O", "4a", 0, 0.2453, 0.9325], ["O", "8b", 0.2091, 0.1304, 0.3505]], "relaxed_in": "r²SCAN", "starting_structure": "a measured one from the Crystallography Open Database"}, "values": {"host_band_gap_eV": 10.64, "p_type_limit_above_valence_band_eV": 1.1, "n_type_limit_below_conduction_band_eV": 3.93, "growth_for_these_limits": "the best for each doping", "are_only_lower_bounds": true}, "ground_state": {"method": "r²SCAN", "program": "our DFT code", "energy_above_hull_meV_per_atom": 11, "magnetic_order": "none"}, "notes_on_the_results": {"notes": ["Aligned by the mean electrostatic potential, HSE06's valence-band top lies 0.94 eV below r²SCAN's, and its conduction-band bottom 0.34 eV above r²SCAN's, whose gap is 9.35 eV with the supercell's settings. The chemical potentials are bounded by the crystal's competing phases, calculated in our DFT code with r²SCAN at 0 K, and by O₂ at 1000 K and 1 bar, with free energies from CODATA and the NIST-JANAF tables. Any lower form of its own formula is ignored.", "p-type limit: 1.10 eV, counted from the valence-band top into the gap. With the Fermi level there, the O vacancy (2+) costs nothing. This is in the growth that favours p-type doping most, with chemical potentials, counted from the elements at 0 K, of −4.68 eV for B and −1.10 eV for O, in equilibrium with O₂ gas at 1000 K and 1 bar.", "In that growth, with the Fermi level at the valence-band top, the formation energies, in the order in which the donors would pin it, are −2.19 eV for the O vacancy (2+), −0.97 eV for interstitial B (3+), −0.28 eV for B on O (5+), 2.63 eV for B on O (4+, spin 1/2), 4.16 eV for B on O (3+), 2.79 eV for interstitial B (2+, spin 1/2), 2.03 eV for the O vacancy (+, spin 1/2), 8.13 eV for O on B (3+), 5.92 eV for O on B (2+, spin 1/2), 6.62 eV for B on O (2+, spin 1/2), 6.34 eV for O on B (+, spin 1) and 8.74 eV for B on O (+). Where a defect costs more at a greater charge, by these energies it never takes that charge with the Fermi level in the gap. Around the O vacancy (2+), its 2 nearest B (at first 1.38 Å away) move about 0.55 Å outwards.", "n-type limit: 3.93 eV, counted from the conduction-band bottom into the gap. With the Fermi level there, the B vacancy (3−) costs nothing. This is in the growth that favours n-type doping most, with chemical potentials, counted from the elements at 0 K, of −0.20 eV for B and −4.09 eV for O, in equilibrium with solid B₆O from the Materials Project.", "In that growth, with the Fermi level at the conduction-band bottom, the formation energies, in the order in which the acceptors would pin it, are −11.79 eV for the B vacancy (3−), −15.74 eV for O on B (5−), −6.09 eV for the B vacancy (2−, spin 1/2), −8.53 eV for B on O (3−), −16.67 eV for O on B (6−, spin 1/2), −10.96 eV for B on O (4−, spin 1/2), −10.33 eV for O on B (4−, spin 1/2), −4.99 eV for B on O (2−, spin 1/2), −4.65 eV for interstitial O (2−), −5.17 eV for O on B (3−), −1.13 eV for B on O (−), 0.34 eV for O on B (2−, spin 1/2), 1.81 eV for interstitial O (−, spin 1/2) and 7.38 eV for O on B (−). Around the B vacancy (3−), its 4 nearest O (at first 1.38 to 1.51 Å away) move about 0.2 Å outwards.", "HSE06 often falls short in a gap this wide. DD-RSH-CAM, a hybrid whose exact exchange follows the crystal's screening in r²SCAN, puts the band edges 13.0 eV apart, by our DFT code and without spin–orbit coupling. In oxides that is often 0.5 eV or more too wide. With its edges in place of HSE06's, the same defects would give a p-type limit of 2.73 eV and an n-type limit of 4.62 eV. That can't be trusted across so large a difference, but the limits from HSE06 are probably too hopeful.", "The remaining notes are on the crystal's structure and ground state.", "The crystal lies 11 meV per atom above another structure of this formula, a measured one (COD 1510796) in space group P3_121."]}, "run_times": {"this_property": ["Our DFT code, r²SCAN single point (10 atoms, 120 k-points): 6 s on 4 vCPUs (AMD EPYC).", "Our DFT code, HSE06 single point with band energies (10 atoms, 64 k-points, bands at 4 k-points): 16 s on 16 vCPUs (AMD EPYC).", "Our DFT code, r²SCAN single point with band energies (10 atoms, 7×7×7 k-mesh, bands at 4 k-points): 8 s on 4 vCPUs (AMD EPYC).", "Our DFT code, r²SCAN DFPT Γ-point phonons, permittivity and Born charges with their ground state (10 atoms, 120 k-points, further k-points of its own for the field's response): 11 s on 16 vCPUs (AMD EPYC).", "pydefect, finite-size charge corrections, 86 runs: 2 to 4 s each on 4 vCPUs, summing to 3.9 min.", "Our DFT code, r²SCAN DFPT permittivity and Born charges with their ground state (10 atoms, 120 k-points, further k-points of its own for the field's response): 10 s on 4 vCPUs (AMD EPYC).", "Our DFT code, RPA@r²SCAN dielectric matrix at one q-point with its ground state (10 atoms, 6 k-points, 669 empty bands, 150 eV screening cutoff): 10 s on 4 vCPUs (AMD EPYC).", "Our DFT code, DD-RSH-CAM single point (10 atoms, 64 k-points): 12 s on 16 vCPUs (AMD EPYC).", "Our DFT code, DD-RSH-CAM's screened stand-in single point with band energies (10 atoms, 64 k-points, bands at 4 k-points): 20 s on 16 vCPUs (AMD EPYC).", "Its runs, timed or not, include those on the perfect crystal, and any on an element, but not those behind its hull of competing phases."]}}